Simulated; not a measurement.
{"formula": "Pd6BBi2", "space_group": "Fm-3m", "property": "relaxed structure and formation energy", "method": {"name": "r²SCAN", "program": "dft", "known_error": "On compounds other than oxides and halides in our tests, it missed measured formation enthalpies by 0.06 eV per atom and volumes by 1.6% on average. Its competing phases and elements may have used any of our builds. Put on one zero, their energies agreed within 0.13 meV per atom in nine of ten, but about one magnetic run in fifty ended in another state."}, "notes": ["A learned potential took the relaxation's first steps, and DFT finished it. No distortion of lower symmetry was looked for, except any that an order of spins or orbitals brings, so the crystal may be unstable against one.", "The values with spin–orbit coupling rest on a further run, with no atom moved. All the others leave it out. In our tests on four compounds of Pb, formation energies lay 0.12 eV per atom below measured enthalpies on average without the coupling, and 0.03 below with it.", "The hull is built from a list of measured and predicted phases of these elements, in the same method. Most of those were relaxed by a learned potential and then loosely by DFT, which in a few left the potential's cell as it was.", "In our tests the cohesive energies of 22 transition metals missed by 0.4 eV per atom on average, and a compound carries its elements' errors in proportion.", "Without spin–orbit coupling, which lowers free atoms of Tl, Pb, Bi and Po, the cohesive energy is too high.", "The states at the Fermi level are averaged over about 0.1 eV.", "Our list of phases has no other structure of this formula, so none was compared."], "values": {"formation_energy_eV_per_atom": -0.231, "energy_above_hull_meV_per_atom": 42, "cohesive_energy_eV_per_atom": 4.16, "band_gap_eV": 0.0, "states_at_fermi_level_per_eV_per_atom": 0.4, "unenhanced_sommerfeld_coefficient_mJ_per_K2_per_mol_of_atoms": 0.95, "density_g_per_cm3": 11.9, "volume_Å3_per_atom": 16.55, "magnetic_order": "none", "formation_energy_with_spin_orbit_eV_per_atom": -0.187, "band_gap_with_spin_orbit_eV": 0.0, "states_at_fermi_level_with_spin_orbit_per_eV_per_atom": 0.4, "dimensions_of_bonding": 3, "is_polar": false, "nearest_neighbours_Å": {"Pd–B": 2.11, "Pd–Bi": 2.98}, "neighbours": {"Pd": "1 B at 2.11 Å, 8 Pd (4 at 2.96 and 4 at 2.99 Å) and 4 Bi at 2.98 Å", "B": "6 Pd at 2.11 Å [BPd₆ octahedron]", "Bi": "12 Pd at 2.98 Å [cuboctahedron]"}, "lowest_mixture_of_other_formulas": [{"formula": "Pd3B", "space_group": "Pnma", "share_of_atoms": 0.444, "formation_energy_eV_per_atom": -0.266, "structure_is_from": "the Materials Project"}, {"formula": "PdBi", "space_group": "P6_3/mmc", "share_of_atoms": 0.296, "formation_energy_eV_per_atom": -0.298, "structure_is_from": "the Materials Project"}, {"formula": "Pd5Bi2", "space_group": "C2/m", "share_of_atoms": 0.259, "formation_energy_eV_per_atom": -0.256, "structure_is_from": "the Materials Project"}], "energy_above_that_mixture_meV_per_atom": 42}, "structure": {"cell": {"a": 8.415}, "sites": [["Pd", "24e", 0.2511, 0, 0], ["B", "4a", 0, 0, 0], ["Bi", "8c", 0.25, 0.25, 0.25]], "relaxed_in": "r²SCAN", "before_relaxation": {"source": "a calculated one from the Alexandria database", "space_group": "Fm-3m", "cell": {"a": 8.487}, "sites": [["Pd", "24e", 0.2518, 0, 0], ["B", "4a", 0, 0, 0], ["Bi", "8c", 0.25, 0.25, 0.25]]}}, "notes_on_the_results": {"notes": ["The formation energy is relative to fcc Pd (ferromagnetic in r²SCAN, unlike the real metal; the moments lower that metal by about 10 meV per Pd atom), α-rhombohedral B and rhombohedral Bi.", "No lower state came from starting with parallel spins."]}, "run_times": {"relaxation_and_ground_state": ["The learned potential PET-MAD, first guess at the structure, which DFT may not use (9 atoms): 10 s on 4 vCPUs (AMD EPYC).", "r²SCAN single point, 5 runs (9 atoms): from 6 s (6×6×6 k-mesh, light settings) to 9 s (9×9×9 k-mesh) on 4 vCPUs (AMD EPYC), summing to 38 s.", "r²SCAN relaxation (9 atoms, 7×7×7 k-mesh, 6 steps): 11 s on 4 vCPUs (AMD EPYC).", "r²SCAN single point with band energies (9 atoms, 7×7×7 k-mesh, bands at 68 k-points): 13 s on 4 vCPUs (AMD EPYC).", "r²SCAN single point with density of states (9 atoms, 5×5×5 k-mesh, 10×10×10 k-mesh for the density of states): 9 s on 4 vCPUs (AMD EPYC).", "r²SCAN+SOC single point with density of states (9 atoms, 5×5×5 k-mesh, 10×10×10 k-mesh for the density of states): 27 s on 16 vCPUs (Intel Xeon).", "Together these used 13 vCPU-minutes."]}}